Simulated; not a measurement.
{"formula": "ZnInSnSe4", "space_group": "Imma", "property": "plasma frequency and Fermi velocity", "method": {"name": "r²SCAN+rVV10", "program": "The DFT code and BoltzTraP2 26.3.1", "known_error": "In our tests on 28 metals, its plasma frequencies missed the measured ones by 13% in the median and were mostly too high, most of all in the magnets Fe and FeSn, at 1.7 and 2.6 times the measured."}, "notes": ["BoltzTraP2 interpolated the bands from 102 irreducible k-points. The sums over the Fermi surface are at 300 K, without spin–orbit coupling. The plasma frequency is Drude's, unscreened. All electrons are taken to have one mean free path λ, which isn't calculated. Correlations that make electrons heavier are left out."], "structure": {"cell": {"a": 7.784, "b": 7.965, "c": 11.342}, "sites": [["Zn", "4e", 0, 0.25, 0.6271], ["In", "4a", 0, 0, 0], ["Sn", "4c", 0.25, 0.25, 0.25], ["Se", "8h", 0, 0.0024, 0.7561], ["Se", "8i", 0.2433, 0.25, 0.0024]], "relaxed_in": "r²SCAN+rVV10", "starting_structure": "a calculated one from the Alexandria database"}, "values": {"plasma_frequency_eV": 2.66, "rms_fermi_velocity_1e5_m_per_s": 4.95, "resistivity_times_mean_free_path_1e-16_ohm_m2": 35.4, "lowest_plasma_frequency_eV": 2.37, "highest_plasma_frequency_eV": 3.07, "resistivity_times_mean_free_path_along_best_axis_1e-16_ohm_m2": 27.5, "resistivity_times_mean_free_path_along_worst_axis_1e-16_ohm_m2": 44.5}, "ground_state": {"method": "r²SCAN+rVV10", "program": "dft", "energy_above_hull_meV_per_atom": 82, "magnetic_order": "none"}, "notes_on_the_results": {"notes": ["The plasma frequency is 3.07 eV along b, 2.49 along c and 2.37 along a, with a root mean square of 2.66. On their own k-mesh, these sums have 0.28 states per eV and atom at the Fermi level.", "The resistivity times λ is 27.5 × 10⁻¹⁶ Ω m² along b, 38.5 along c and 44.5 along a, with a harmonic mean of 35.4."]}, "run_times": {"this_property": ["r²SCAN+rVV10 single point with band energies, 3 runs (14 atoms, 5×5×5 k-mesh): from 13 s (bands at 42 k-points) to 36 s (bands at 320 k-points) on 16 vCPUs (AMD EPYC), summing to 69 s.", "BoltzTraP2, band interpolation and Boltzmann transport, 2 runs (14 atoms, 5 bands): 3 s (102 irreducible k-points) and 4 s (42 irreducible k-points) on 4 vCPUs (AMD EPYC).", "Together these used 19 vCPU-minutes."]}}